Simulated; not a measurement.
{"formula": "Ti4NbIr5", "space_group": "P4/mmm", "property": "Mössbauer parameters", "of": {"nucleus": "193Ir"}, "method": {"name": "r²SCAN", "program": "dft", "known_error": "These runs use's own PAW data, which differ from the ground state's."}, "notes": ["Spin–orbit coupling is left out, which can move the gradients at and beside Ir. In our tests it moved some heavy elements' by next to nothing, and Bi's in Bi₂Se₃ by over half."], "caution": "Some of these results are doubtful; see the notes after them.", "structure": {"cell": {"a": 2.921, "c": 17.664}, "sites": [["Ti", "2g", 0, 0, 0.2044], ["Ti", "2g", 0, 0, 0.4009], ["Nb", "1a", 0, 0, 0], ["Ir", "1d", 0.5, 0.5, 0.5], ["Ir", "2h", 0.5, 0.5, 0.1122], ["Ir", "2h", 0.5, 0.5, 0.3001]], "relaxed_in": "r²SCAN", "starting_structure": "a calculated one from the Alexandria database"}, "values": {"sites": {"Ir1": {"isomer_shift_mm_per_s": 1.31, "quadrupole_splitting_mm_per_s": 1.82, "Vzz_1e21_V_per_m2": 11.8, "asymmetry": 0, "Vzz_axis": "along c"}, "Ir2": {"isomer_shift_mm_per_s": 1.21, "quadrupole_splitting_mm_per_s": 0.2, "Vzz_1e21_V_per_m2": 1.27, "asymmetry": 0, "Vzz_axis": "along c"}, "Ir3": {"isomer_shift_mm_per_s": 1.33, "quadrupole_splitting_mm_per_s": 1.11, "Vzz_1e21_V_per_m2": 7.22, "asymmetry": 0, "Vzz_axis": "along c"}}, "mean_isomer_shift_mm_per_s": 1.28}, "ground_state": {"method": "r²SCAN", "program": "dft", "energy_above_hull_meV_per_atom": 37, "magnetic_order": "none"}, "notes_on_the_results": {"notes": ["The parameters are for atoms at rest. Velocities are for the γ ray of 73 keV. The splitting has the sign of eQVzz, for the ground level's tabulated quadrupole moment Q of +751 mb (Stone, IAEA, INDC(NDS)-0833, 2021). A site's number counts its element's sites in the structure's order.", "At Ir2, a coarser mesh of k-points changes the quadrupole splitting by 0.03 mm/s.", "By Löwdin's projections in the DFT code, Ir1's d orbitals hold 8.01 electrons, and dxy + dx²−y² − (dxz + dyz)/2 − dz² is −0.11, with z along the axis of Vzz; Ir2's d orbitals hold 7.95 electrons, and dxy + dx²−y² − (dxz + dyz)/2 − dz² is −0.06, with z along the axis of Vzz; Ir3's d orbitals hold 7.99 electrons, and dxy + dx²−y² − (dxz + dyz)/2 − dz² is −0.08, with z along the axis of Vzz. These counts move charge from anions to cations, so they compare only between sites with like neighbours, and to about 0.03 electron. A positive imbalance makes Vzz more positive, but uneven p orbitals, which aren't counted, often outweigh it.", "The isomer shift is against Ir metal, from the density at the nucleus by a straight line that is fitted to the measured shifts of 7 sites. So few sites make the known error itself unsure, and five of them are complex ions, which we calculated in salts of our own choice."]}, "run_times": {"this_property": ["r²SCAN single point with electric field gradients (10 atoms, 2,646 k-points): 2.7 min on 4 vCPUs (Intel Xeon).", "r²SCAN single point with electric field gradients on a coarser k-mesh as a check (10 atoms, 1,296 k-points): 74 s on 4 vCPUs (Intel Xeon).", "r²SCAN single point (10 atoms, 576 k-points): 29 s on 4 vCPUs (AMD EPYC).", "Together these used 18 vCPU-minutes."]}}